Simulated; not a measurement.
{"conductor": "NiSi (MnP type)", "space_group": "Pnma", "boundary": "(011) twin boundary", "disorientation_deg": 62, "guest": "F as an interstitial", "series": ["The resistance that guests add to the (011) twin boundary of NiSi (MnP type)", "The resistance that F adds to conductors' grain boundaries"], "method": "Landauer transmission at zero bias between two semi-infinite perfect crystals, from plane-wave PAW DFT in our DFT code, in r²SCAN, PBEsol and LAK (the meta-GGA of Lebeda, Aschebrock and Kümmel), all on one structure. The junction's potential comes from a slab of 141 atoms, with about 15 Å or more of each crystal, k-points that span 38 Å or more, a Gaussian smearing of 0.1 eV and no search for lower electronic states. Each crystal's potential comes from a bulk run of its own. The plane waves fade out smoothly around 570 eV in r²SCAN, 510 eV in PBEsol and 570 eV in LAK. The conductance per area, G, is averaged over the electrons' energies at 300 K, with the atoms at rest, and is summed over 757 inequivalent k-points in r²SCAN, which the program refined. With G₁ and G₂ the perfect crystals' ballistic conductances, the specific resistance is 1/G − (1/G₁ + 1/G₂)/2, a formula that takes the arriving electrons' directions to be randomised. 1 fΩ m² is 10⁻¹⁵ Ω m². Those sizes and methods are of the cell with 3.01 guests per nm². The clean boundary has the same cutoffs, in its own repeat.", "structure_found_by": "The clean boundary is flat, ordered and at 0 K. 854 trials on interatomic potentials, ranked by the learned potential PET-MAD, proposed its forms, at the crystal's own composition. r²SCAN relaxed the best in a periodic bicrystal, whose boundaries are about 14 Å apart, and this is the lowest that ended soundly, or the simplest that ties with it. It was then set between two perfect crystals at r²SCAN's lattice, which were held at the offset of that bicrystal's grains, and r²SCAN relaxed the 20 Å between them again, in a slab with about 7 Å or more of each. At 1.51 guests per nm², a learned potential proposed the guest's sites, r²SCAN relaxed 9 of them, and the lowest sound one was taken. Each denser cell starts from that site in a smaller repeat, with no new search, so it needn't be the lowest form at its coverage, and whether it would form wasn't calculated. Every cell was relaxed as a bicrystal with guests at one of its two boundaries, whose grains could part and slide, and then between perfect crystals as the clean one was. The guests are an ordered array, and not a random one. The dilute guest had no moment over 0.1 μB, so no cell has spin.", "tests": "On 15 ordered grain boundaries in 11 conductors, 25 Å of each crystal in the slab changed the resistance by at most 0.5%. Relaxing a region about 10 Å thicker around each of those boundaries changed its resistance by at most 2%. As a second code, SIESTA with TBtrans repeated 200 of our smaller ordered boundaries in PBEsol, on the same structures and by the same formula. Of those, 95 had a guest, and 183 were drawn at random. It gave no result on 2 more. Our DFT code's whole resistance differed from SIESTA's by a median 1.3%, and by at most 20%. In seven null tests, in which the guest was the host's own atom in a shaken supercell, the resistance came within 1.5% of the clean boundary's, and our margin for a real change is twice that. Without the refined run, what the guests add in the main method moved by a median 0.2% of the clean boundary's resistance, and by at most 3%, in 51 cells of 19 cases. A null test at copper's coherent twin was then 3.6% off, so without that run the margin is 7% at a boundary that reflects under a tenth.", "lab_check": "We found no usable measurement of what a known amount of an impurity adds to a boundary's resistance. On elemental metals' clean boundaries this method missed its lab check, as in earlier studies, since real polycrystals resisted up to several times as much.", "the_dilute_site": {"about": "In r²SCAN, on r²SCAN's structures, scaled to each method's lattice, at a fixed length and at 0 K. A negative energy favours the boundary over the guest's lowest such site in the bulk. No such energy is given in PBEsol and RPBE, where another form or spin state of the guest at this boundary lies over 0.05 eV below this one. In 20 tests, twice the area moved such an energy by about 0.04 eV on average (3 to 6% of the mean size), and by 0.2 eV at most. The lab check above isn't of these energies.", "sort": "an added atom", "distance_from_the_boundary's_plane_A": 1.77, "segregation_energy_eV": {"r²SCAN": -0.55}}, "by_coverage": [{"guests_per_nm2": 1.51, "guests'_spacing_along_their_rows_and_between_those_A": [8.3, 8.0], "doubts": ["Some of these results are doubtful; see the notes after them."], "results": {"r²SCAN": {"specific_resistance_fOhm_m2": 2.32, "conductance_per_fOhm_m2": 0.244, "perfect_crystal's_ballistic_conductance_per_fOhm_m2": 0.563, "percent_of_channels_reflected": 56.7, "program's_estimate_of_the_k_sum's_error_in_the_conductance_percent": 0.7}, "PBEsol": {"specific_resistance_fOhm_m2": 2.22, "conductance_per_fOhm_m2": 0.2516, "perfect_crystal's_ballistic_conductance_per_fOhm_m2": 0.57, "percent_of_channels_reflected": 55.9, "program's_estimate_of_the_k_sum's_error_in_the_conductance_percent": 0.7}, "LAK": {"specific_resistance_fOhm_m2": 2.39, "conductance_per_fOhm_m2": 0.2392, "perfect_crystal's_ballistic_conductance_per_fOhm_m2": 0.559, "percent_of_channels_reflected": 57.2, "program's_estimate_of_the_k_sum's_error_in_the_conductance_percent": 0.7}}, "clean_boundary's_specific_resistance_fOhm_m2": {"r²SCAN": 1.84, "PBEsol": 1.78, "LAK": 1.89}, "added_resistance_fOhm_m2": {"r²SCAN": 0.48, "PBEsol": 0.44, "LAK": 0.51}, "added_as_percent_of_the_clean": {"r²SCAN": 26, "PBEsol": 25, "LAK": 27}, "agreement": "All 3 methods with a value have it raise the resistance, by 25% to 27%.", "in_r²SCAN": {"guest's_neighbours_within_1.25_times_its_shortest_bonds_A": {"Si": [1.63], "Ni": [2.04, 2.11]}, "widening_over_the_clean_boundary_A": 0.26, "grains'_slide_from_the_start_A": 0.08, "largest_change_in_a_distance_under_3.5_A_from_the_start_A": 0.14, "guest's_Bader_charge_e": -0.92}, "notes_on_the_results": {"doubts": ["In r²SCAN and PBEsol and LAK this cell or the clean one lacks the second, refined self-consistent run, so their difference is less sure."]}}, {"guests_per_nm2": 3.01, "guests'_spacing_along_their_rows_and_between_those_A": [5.1, 6.5], "doubts": ["Some of these results are doubtful; see the notes after them."], "results": {"r²SCAN": {"specific_resistance_fOhm_m2": 2.98, "conductance_per_fOhm_m2": 0.2102, "perfect_crystal's_ballistic_conductance_per_fOhm_m2": 0.563, "percent_of_channels_reflected": 62.7, "program's_estimate_of_the_k_sum's_error_in_the_conductance_percent": 0.7}, "PBEsol": {"specific_resistance_fOhm_m2": 2.8, "conductance_per_fOhm_m2": 0.2194, "perfect_crystal's_ballistic_conductance_per_fOhm_m2": 0.57, "percent_of_channels_reflected": 61.5, "program's_estimate_of_the_k_sum's_error_in_the_conductance_percent": 0.7}, "LAK": {"specific_resistance_fOhm_m2": 3.12, "conductance_per_fOhm_m2": 0.2037, "perfect_crystal's_ballistic_conductance_per_fOhm_m2": 0.559, "percent_of_channels_reflected": 63.6, "program's_estimate_of_the_k_sum's_error_in_the_conductance_percent": 0.7}}, "clean_boundary's_specific_resistance_fOhm_m2": {"r²SCAN": 1.84, "PBEsol": 1.78, "LAK": 1.89}, "added_resistance_fOhm_m2": {"r²SCAN": 1.14, "PBEsol": 1.02, "LAK": 1.24}, "added_as_percent_of_the_clean": {"r²SCAN": 62, "PBEsol": 57, "LAK": 66}, "agreement": "All 3 methods with a value have it raise the resistance, by 57% to 66%.", "in_r²SCAN": {"guest's_neighbours_within_1.25_times_its_shortest_bonds_A": {"Si": [1.63], "Ni": [2.06, 2.18]}, "widening_over_the_clean_boundary_A": 0.55, "grains'_slide_from_the_start_A": 0.32, "largest_change_in_a_distance_under_3.5_A_from_the_start_A": 0.46, "guest's_Bader_charge_e": -0.92}, "notes_on_the_results": {"doubts": ["In r²SCAN and PBEsol and LAK this cell or the clean one lacks the second, refined self-consistent run, so their difference is less sure."]}}], "the_boundary": {"about": "In r²SCAN, for the clean boundary in the periodic bicrystal. A bond joins unlike atoms within 2.94 Å. An atom is disturbed if its neighbours lie, as a root mean square, over a tenth of the shortest bond from their places in either grain.", "lattice_constants_A": [5.111, 3.345, 5.569], "energy_J_m2": 0.279, "excess_volume_A3_per_A2": 0.04, "repeat's_area_A2": 33.2, "the_boundary's_plane_is": "a glide plane", "disturbed_atoms_per_nm2": 12.0, "net_bonds_missing_per_nm2": 0.0, "shortest_distances_A": {"bicrystal": {"Ni–Ni": 2.6, "Ni–Si": 2.22, "Si–Si": 2.59}, "bulk": {"Ni–Ni": 2.64, "Ni–Si": 2.26, "Si–Si": 2.65}}}, "structure_at_3.01_guests_per_nm2": {"guest's_place_among_the_atoms_between_counted_from_0": 33, "repeat_in_the_plane_A": [[5.111, 0.0, 0.0], [0.0, 6.4961, 0.0]], "lower_crystal": {"fills_the_heights_below_A": 4.344, "vectors_A": [[5.111, 0.0, 0.0], [0.0, 6.4961, 0.0], [0.0, 1.7221, 2.8673]], "atoms_A": [["Ni", -1.232, -0.542, 5.602], ["Ni", 1.246, 2.706, 5.602], ["Ni", 3.801, 2.123, 5.953], ["Ni", 1.324, -1.125, 5.953], ["Si", -0.357, 2.349, 3.866], ["Si", 0.371, 0.823, 6.733], ["Si", 2.926, -0.768, 7.689], ["Si", 2.199, 0.758, 4.822]]}, "atoms_between_A": [["Si", 2.929, 3.991, 4.823], ["Si", 2.2, 0.742, 4.823], ["Ni", 3.88, 5.94, 5.607], ["Ni", 1.248, 2.687, 5.602], ["Ni", 3.804, 2.107, 5.951], ["Ni", 1.324, 5.353, 5.945], ["Si", 0.373, 0.804, 6.74], ["Si", 4.753, 4.056, 6.732], ["Si", 2.204, 2.461, 7.688], ["Si", 2.925, 5.714, 7.691], ["Ni", 1.246, 4.409, 8.455], ["Ni", 3.881, 1.16, 8.481], ["Ni", 3.799, 3.835, 8.819], ["Ni", 1.329, 0.582, 8.831], ["Si", 0.372, 2.533, 9.586], ["Si", 4.779, 5.769, 9.608], ["Si", 2.181, 4.18, 10.557], ["Si", 2.92, 0.906, 10.568], ["Ni", 3.872, 2.864, 11.305], ["Ni", 1.248, 6.115, 11.399], ["Ni", 1.323, 2.29, 11.662], ["Ni", 3.803, 5.508, 11.67], ["Si", 4.741, 1.002, 12.465], ["Si", 0.353, 4.194, 12.469], ["Si", 2.943, 2.555, 13.406], ["Si", 2.32, 5.875, 13.482], ["Ni", 1.217, 1.299, 14.137], ["Ni", 3.859, 4.435, 14.287], ["Ni", 1.365, 3.85, 14.512], ["Ni", 3.794, 0.803, 14.587], ["Si", 0.336, 5.858, 14.854], ["Si", 4.9, 2.616, 15.648], ["Si", 2.796, 4.173, 16.436], ["F", 0.589, 5.9, 16.466], ["Si", 3.123, 1.066, 16.8], ["Ni", 1.488, 2.519, 17.51], ["Ni", 4.01, 5.611, 17.808], ["Ni", 4.078, 2.981, 17.893], ["Ni", 1.65, 6.325, 18.182], ["Si", 5.004, 1.084, 18.762], ["Si", 0.635, 4.308, 18.768], ["Si", 2.44, 2.698, 19.63], ["Si", 3.152, 5.963, 19.801], ["Ni", 4.111, 3.994, 20.488], ["Ni", 1.478, 0.793, 20.55], ["Ni", 4.034, 1.355, 20.872], ["Ni", 1.562, 4.585, 20.881], ["Si", 5.003, 5.896, 21.634], ["Si", 0.607, 2.653, 21.637], ["Si", 2.434, 1.021, 22.612], ["Si", 3.168, 4.254, 22.583], ["Ni", 1.491, 5.56, 23.392], ["Ni", 4.121, 2.316, 23.385], ["Ni", 1.565, 2.908, 23.725], ["Ni", 4.044, 6.145, 23.712], ["Si", 4.991, 4.203, 24.506], ["Si", 0.613, 0.956, 24.505]], "upper_crystal": {"fills_the_heights_above_A": 24.986, "vectors_A": [[-5.111, 0.0, 0.0], [0.0, -6.4961, 0.0], [0.0, -1.7221, 2.8673]], "atoms_A": [["Ni", 6.599, 5.592, 23.378], ["Ni", 4.122, 2.344, 23.378], ["Ni", 1.567, 2.928, 23.728], ["Ni", 4.044, 6.176, 23.728], ["Si", 5.725, 2.701, 21.641], ["Si", 4.997, 4.227, 24.509], ["Si", 2.441, 5.818, 25.464], ["Si", 3.169, 4.292, 22.597]]}}, "run_times": ["r²SCAN relaxation between two leads, in our DFT code (96 atoms): 15 s on one H200.", "r²SCAN relaxation of a bicrystal and its third vector, in our DFT code, 4 runs (80 to 161 atoms): 24 to 376 s each on 32 vCPUs (AMD EPYC, Intel Xeon).", "r²SCAN relaxation between two leads, in our DFT code, 2 runs (97 to 193 atoms): 315 to 904 s each on 32 vCPUs (AMD EPYC 9755).", "r²SCAN transmission in our DFT code, 3 runs (140 to 281 atoms): 77 to 346 s each on one H100.", "PBEsol transmission in our DFT code, 3 runs (140 to 281 atoms): 81 to 292 s each on one H100.", "LAK transmission in our DFT code, 3 runs (140 to 281 atoms): 76 to 346 s each on one H100."]}